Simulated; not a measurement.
{"formula": "KW3Cl9", "space_group": "P-31m", "property": "dielectric response", "method": {"name": "r²SCAN+U (U = 3 eV on W) finite displacements for the vibrations and the Born charges, by forces and Berry phases, and PBEsol+U (U = 6.2 eV on W) perturbation theory for the electronic permittivity, at 0 K, in its magnetic order and averaged over that order's domains", "program": "dft", "known_error": "In our tests on magnetic insulators, nearly all with a U, PBEsol's electronic permittivity on its own structures was typically 17% above the measured one (17 crystals, whose mean errors ran from 5 to 40%), and in CrN, where it stood in as it does here, both permittivities were about 35% above those of one measured film, but no tested crystal had a moment on a 4d or 5d metal."}, "notes": ["The indices and the reflectance, at normal incidence, hold well below the gap and above the vibrations, and the polarisability is by Clausius and Mossotti's relation. A single permittivity is a mean over directions, and the single index and the reflectance follow from the mean electronic permittivity. The principal indices are listed lowest first, and the birefringence is their spread.", "Tensors have x along a and y in the plane of a and b, and a Born tensor is that of the atom at its site's listed position, with a row for each direction of the field. An element's sites are numbered in the structure's order.", "The listed frequencies are harmonic, at Γ and transverse, with each degenerate set given once. Stability away from Γ wasn't calculated.", "The values leave out spin–orbit coupling.", "The remaining notes are on the crystal's structure and ground state.", "The gap in r²SCAN+U may be too narrow, but a U on Mo or W can also open a gap in a crystal that is really a metal.", "The magnetic orders were compared without spin–orbit coupling, which is strong on W, and can change which is lowest.", "r²SCAN+U can choose the wrong magnetic order, or give one to a crystal that really has none."], "caution": "Some of these results are doubtful; see the notes after them.", "structure": {"cell": {"a": 9.466, "c": 8.687}, "sites": [["K", "2c", "1/3", "2/3", 0], ["W", "6k", 0.1908, 0, 0.3531], ["Cl", "6j", 0.2091, 0.7909, 0.5], ["Cl", "6k", 0.2091, 0, 0.8229], ["Cl", "6k", 0.4004, 0, 0.191]], "relaxed_in": "r²SCAN+U (U = 3 eV on W)", "starting_structure": "a measured one from the Crystallography Open Database"}, "values": {"static_permittivity": 6.25, "electronic_permittivity": 3.55, "ionic_permittivity": 2.7, "refractive_index": 1.88, "principal_refractive_indices": [1.877, 1.877, 1.899], "birefringence": 0.022, "reflectance_below_the_gap": 0.094, "electronic_polarisability_Å3_per_formula_unit": 37.0, "static_permittivity_tensor": [[5.98, 0, 0], [0, 5.98, 0], [0, 0, 6.77]], "electronic_permittivity_tensor": [[3.52, 0, 0], [0, 3.52, 0], [0, 0, 3.61]], "born_charges_e": [{"site": "K", "mean": 1.5, "tensor": [[1.45, 0, 0], [0, 1.45, 0], [0, 0, 1.58]]}, {"site": "W", "mean": 1.79, "tensor": [[2.0, 0, -0.18], [0, 1.56, 0], [-0.19, 0, 1.81]]}, {"site": "Cl1", "mean": -0.6, "tensor": [[-0.9, 0.4, 0.12], [0.4, -0.44, 0.21], [0.12, 0.2, -0.45]]}, {"site": "Cl2", "mean": -0.6, "tensor": [[-0.44, 0, -0.47], [0, -0.62, 0], [-0.53, 0, -0.76]]}, {"site": "Cl3", "mean": -1.09, "tensor": [[-1.71, 0, 1.0], [0, -0.43, 0], [0.9, 0, -1.13]]}], "infrared_active_frequencies_cm-1": [62, 65, 89, 91, 106, 106, 126, 131, 138, 155, 159, 159, 259, 261, 268, 294, 295, 311, 316, 320], "permittivity_that_each_adds": [1.1, 0.81, 0.07, 0.0, 0.0, 0.01, 0.06, 0.04, 0.03, 0.01, 0.02, 0.0, 0.24, 0.1, 0.01, 0.0, 0.02, 0.0, 0.07, 0.12], "other_optical_frequencies_cm-1": [9, 33, 57, 73, 79, 82, 88, 88, 93, 104, 109, 124, 129, 147, 147, 151, 156, 162, 262, 262, 268, 270, 271, 288, 298, 310, 320, 322, 330, 336], "highest_polar_longitudinal_frequency_cm-1": 330}, "ground_state": {"method": "r²SCAN+U", "program": "dft", "energy_above_hull_meV_per_atom": 140, "magnetic_order": "antiferromagnetic"}, "notes_on_the_results": {"notes": ["Those differ slightly, which adds to the error of any difference between the runs, and can by itself fail a check.", "Perturbation theory here doesn't take r²SCAN with spin, so the electronic permittivity is PBEsol+U's, on the same structure. HSE06 gave no electronic permittivity. The response to a field didn't converge with the k-points of our usual mesh, and no finer one was run. So PBEsol stood in for HSE06, with a U of 6.2 eV on W. In our tests PBEsol+U's value was 8 to 34% above HSE06's in seven magnets, and 81% in one with a narrow gap, so it doesn't compare well with another crystal's in HSE06.", "Of the 2.70 that the ions add to the mean permittivity, 1.10 comes from the vibration at 62 cm⁻¹ (kinetic energy 82% K and 12% Cl), 0.81 from that at 65 cm⁻¹ (93% K) and 0.24 from that at 259 cm⁻¹ (89% Cl and 11% W). The polar vibrations' mean frequency, weighted by what each adds and taken over inverse squares, is 73 cm⁻¹.", "The lowest optical vibration's kinetic energy is 54% Cl, 33% W and 14% K, and the highest one's 91% Cl.", "The lowest frequency is too near zero to tell whether the crystal would distort, since for such a vibration a real one under 20 cm⁻¹ can't be told from an imaginary one.", "The structure's symmetry forbids piezoelectricity.", "For comparison, the crystal was relaxed again and calculated wholly in PBEsol, with a U of 6.2 eV on W. Its volume there is 4.4% larger. Its gap on the k-mesh is then 2.31 eV. That gives a mean electronic permittivity of 3.45 and a static one of 6.07, with the lowest vibration at 13 cm⁻¹. That relaxation, and any run in PBEsol with phonons or Berry phases, count in this record's times, but not in its values.", "A separate calculation in HSE06, on the structure that is given, and free to go on to a finer k-mesh, gave a mean electronic permittivity of 3.78.", "The remaining notes are on the crystal's structure and ground state.", "Its volume ends 6% larger than in the measured structure from which it began, which is beyond the usual error.", "An estimate puts this formula's other structure higher. It rests on a stored DFT result in the DFT code's r²SCAN+U.", "The lowest calculated mixture of competing phases rests on the fitted energy of W, with which that metal's compounds are usually off by 0.1 eV for each of its atoms, and seldom by over 0.3. Alloys and other metal-rich compounds of W are left out in r²SCAN+U, and one of them might lower the mixture.", "In its magnetic order, a distortion shifts atoms by up to 0.09 Å, which is averaged out in the structure that is given.", "A U works against bonds between atoms of Mo or W, and favours moments in their place: in our tests with r²SCAN, it removed the pairs of MoO₂'s measured structure, and took the real La₂Mo₂O₇ from 9 to 67 meV per atom above the hull. Here such atoms have moments and lie near enough to bond, so those moments, the structure and any gap may be false, and the crystal may seem more stable than it is."]}, "run_times": {"this_property": ["r²SCAN+U finite-difference Γ-point phonons with their ground state (26 atoms, 3×3×3 k-mesh, spin-polarised): 53 min on 16 vCPUs (AMD EPYC).", "r²SCAN+U single point with Berry-phase polarisation, 79 runs (26 atoms, 36 k-points, spin-polarised): 26 to 54 s each on 16 vCPUs (AMD EPYC), summing to 51 min.", "HSE06 single point (26 atoms, 8 k-points, spin-polarised): 7.2 min on 16 vCPUs (AMD EPYC).", "HSE06 DFPT permittivity and Born charges with their ground state (26 atoms, 8 k-points, spin-polarised): 51 min on 32 vCPUs (AMD EPYC).", "PBEsol+U single point, 3 runs (26 atoms, spin-polarised): from 22 s (16 k-points) to 54 s (64 k-points) on 16 vCPUs (AMD EPYC), summing to 2.1 min.", "PBEsol+U single point with band energies, 10 runs (26 atoms, 64 k-points, spin-polarised): from 58 s (bands at 15 k-points) to 2.1 min (bands at 115 k-points) on 16 vCPUs (AMD EPYC), summing to 14 min.", "PBEsol+U DFPT permittivity and Born charges with their ground state (26 atoms, 8 k-points, spin-polarised): 2.6 min on 16 vCPUs (AMD EPYC).", "PBEsol+U DFPT permittivity and Born charges with their ground state (26 atoms, 3×3×3 k-mesh, further k-points of its own for the field's response, spin-polarised): 3.3 min on 16 vCPUs (AMD EPYC).", "PBEsol+U relaxation (26 atoms, 16 k-points, spin-polarised, 6 steps): 33 s on 16 vCPUs (AMD EPYC).", "PBEsol+U DFPT Γ-point phonons, permittivity and Born charges with their ground state (26 atoms, 3×3×3 k-mesh, further k-points of its own for the field's response, spin-polarised): 13 min on 16 vCPUs (AMD EPYC).", "Together these used 67 vCPU-hours."]}}